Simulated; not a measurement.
{"formula": "Ca4Pt2Au", "space_group": "R-3m", "property": "orbital make-up of the electronic states", "method": {"name": "r²SCAN, with Löwdin's projections of the states", "program": "our DFT code", "known_error": "In our tests on 61 crystals, our DFT code and VASP agreed within 0.05 eV on a centre and 1 point on a share nine times in ten, but another choice of orbitals often changes a share by 10 to 60% of itself, and typically moves a centre by 0.1 eV, or by 0.3 for an early metal's d and 0.7 for a metal's p."}, "notes": ["Our DFT code projects the states on free atoms' orbitals, made orthogonal by Löwdin's method, and our own script averages over energy, so counts and shares are approximate.", "A shell's centre is the mean energy of the middle 80% of its filled states, over all its element's atoms, and its marks are the means around their 10% and 90% points. Its count includes its share of the bonds, so a formally empty shell has one too.", "Energies are from the Fermi level, and states are counted down to −12 eV. A shell may have gaps between its marks, so its centre is a mean and needn't be a level. Weight in a distant band can pull a mark far out, and the centre too.", "Densities of states are of both spins, and are converged to about 5%, except beside narrow peaks and in dips. Those at the Fermi level are averaged over about 0.1 eV, so beside a steep edge they take in its tail.", "The empty d shell of Ca is projected on for the shares, and not for the counts.", "The d shell of Ca is wide enough to take in part of the neighbours' states, so its weight at the Fermi level can be too high.", "These states are calculated without spin–orbit coupling, which would split Au 5d and Pt 5d."], "caution": "Some of these results are doubtful; see the notes after them.", "values": {"filled_shells": {"Pt 5d": {"electrons_per_atom": 9.5, "centre_eV": -2.96, "lower_mark_eV": -3.4, "upper_mark_eV": -2.5}, "Au 5d": {"electrons_per_atom": 9.8, "centre_eV": -5.0, "lower_mark_eV": -5.2, "upper_mark_eV": -4.1}}, "states_at_the_fermi_level_per_eV_per_atom": 0.39, "mean_states_per_eV_per_atom_in_ranges_from_the_fermi_level": {"−1.5 to 0 eV": 0.28, "−0.3 to 0 eV": 0.35, "0 to 0.3 eV": 0.57, "0 to 1.5 eV": 0.59}, "shares_at_the_fermi_level_percent": {"Ca 3d": 39, "Pt 5d": 8, "Au 5d": 1, "the rest": 53}, "states_at_the_fermi_level_per_eV_per_atom_of_its_element": {"Ca 3d": 0.26, "Pt 5d": 0.1, "Au 5d": 0.018}}, "structure": {"cell": {"a": 4.956, "c": 24.249}, "sites": [["Ca", "6c", 0, 0, 0.1267], ["Ca", "6c", 0, 0, 0.3774], ["Pt", "6c", 0, 0, 0.2506], ["Au", "3a", 0, 0, 0]], "relaxed_in": "r²SCAN", "starting_structure": "a calculated one from the Alexandria database"}, "ground_state": {"method": "r²SCAN", "program": "our DFT code", "energy_above_hull_meV_per_atom": 40, "magnetic_order": "none"}, "notes_on_the_results": {"notes": ["Within 1.5 eV of the Fermi level the density of states, per eV and atom and averaged over about 0.1 eV, is highest (0.77) at +0.30 eV. It stays above half of that from −0.03 to +1.13 eV. Within 1.5 eV of the Fermi level it is lowest (0.086) at the lower end of that range.", "The rest of the states lies in shells that aren't named, such as most elements' outer s, or in no orbital, as between the atoms. At the Fermi level it is so large that the named shells are a poor description. Most metals' empty p shells aren't projected on, so their neighbours' counts and shares take in part of that weight."]}, "run_times": {"this_property": ["Our DFT code, r²SCAN single point with density of states, 2 runs (7 atoms, 9×9×9 k-mesh, 16×16×16 k-mesh for the density of states): 19 s each on 16 vCPUs (AMD EPYC).", "Of these, the runs added for the analysis of the shells (methods run: r²SCAN) used 5.1 vCPU-minutes.", "Of these, the runs added for the analysis of the Fermi level (methods run: r²SCAN) used 5.1 vCPU-minutes.", "A calculation may also rest on runs that weren't added for it."]}}